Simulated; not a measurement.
{"formula": "Ca3Cr2O8", "space_group": "C2", "property": "refractive index and optical absorption", "method": {"name": "r²SCAN+U by independent particles, moved to HSE06's gap, without excitons, local fields, phonons or spin–orbit coupling", "program": "dft", "known_error": "We have no test on magnets, and in our tests on 54 other crystals with direct gaps over 1.2 eV, it missed the refractive index measured below the gap by 3% on average."}, "notes": ["HSE06 can hold up moments and open a false gap in a compound that is really a metal, as many with one d electron or a mixed valence are.", "The onsets share the error of HSE06's gap. In our tests on 44 magnetic insulators of 3d metals, HSE06 missed the measured gap, mostly an edge of absorption, by 0.7 eV on average, and was usually too wide.", "Coordinates of k are in the reciprocal axes of the conventional cell.", "The remaining notes are on the crystal's structure and ground state.", "r²SCAN+U can choose the wrong magnetic order, or give one to a crystal that really has none.", "With a U, an order of the d orbitals can distort a crystal far more than it really does."], "caution": "Some of these results are doubtful; see the notes after them.", "structure": {"cell": {"a": 9.536, "b": 5.368, "c": 7.102, "beta": 116.85}, "sites": [["Ca", "2a", 0, 0, 0], ["Ca", "4c", 0.1988, 0.0576, 0.5973], ["Cr", "4c", 0.0971, 0.5557, 0.7893], ["O", "4c", 0.0063, 0.2774, 0.7061], ["O", "4c", 0.0418, 0.7818, 0.321], ["O", "4c", 0.1734, 0.6197, 0.0471], ["O", "4c", 0.2401, 0.5942, 0.7087]], "relaxed_in": "r²SCAN+U (U = 1 eV on Cr)", "starting_structure": "a guess, made by putting other elements into another crystal's structure, and relaxing or resizing it with learned potentials"}, "values": {"refractive_index_at_long_wavelengths": 2.09, "electronic_permittivity": 4.38, "refractive_index_at_589_nm": 2.34, "refractive_index_at_589_nm_by_polarisation": {"at 6° from a": 2.22, "along b": 2.36, "nearly perpendicular to the ab plane": 2.44}, "birefringence_at_long_wavelengths": 0.095, "birefringence_at_589_nm": 0.217, "abbe_number": null, "onset_of_direct_absorption_at_1_per_μm_eV": 2.33, "onset_above_band_gap_eV": 0.02, "onset_of_direct_absorption_at_10_per_μm_eV": 2.36, "direct_absorption_at_589_nm_per_μm": 0, "efficiency_of_an_ideal_solar_cell_0.5_μm_thick_by_direct_absorption_percent": 11.2}, "ground_state": {"method": "r²SCAN+U", "program": "dft", "energy_above_hull_meV_per_atom": 52, "magnetic_order": "ferromagnetic"}, "notes_on_the_results": {"notes": ["Every transition is moved up by 1.74 eV, which makes the least direct gap 2.33 eV, as in HSE06. The band gap in HSE06 is 2.30 eV, and without phonons nothing is absorbed between the two.", "The transition across r²SCAN+U's least direct gap, at a point near k = (0.6, 0.35, −0.47), is weak: its Kane energy 2|p|²/m is 0.03 eV, as a mean over polarisations. No transition at that point up to 3.0 eV higher has a mean Kane energy of 1 eV. But absorption is strong just above that gap, so the transition across the least direct gap doesn't describe the edge.", "Up to 9 eV, the mean ε₂, smoothed, has peaks of 3.6 at 2.5 eV, 2.0 at 4.8 eV, 2.6 at 5.8 eV and 5.4 at 7.3 eV.", "The mean index rises by 0.2168 from 656 to 486 nm, for an Abbe number of 6.2, which doesn't count, since the crystal absorbs at or near those wavelengths.", "Sunlight (AM1.5G) offers 8.9 mA/cm² above the band gap of 2.30 eV, of which a film 500 nm thick on a mirror, with no reflection at its front, absorbs 6.1. With only the radiative loss of a perfect absorber with that gap, a film's efficiency would be 11.2%. That is as uncertain as the absorption near the edge.", "The shift exceeds the gap that it corrects, so the strength of the absorption near the edge is uncertain. Where that absorption is strong, the index is uncertain too, even at long wavelengths. In a magnet one shift for all transitions is crude, and those within an ion's own shell, which colour many such crystals, are missing.", "The remaining notes are on the crystal's structure and ground state.", "The crystal's relaxation began in space group R-3m with 13 atoms in the primitive cell, and didn't keep that symmetry.", "In our tests on oxides of tetravalent or pentavalent Cr, so narrow a gap in r²SCAN with a U was typically a quarter of HSE06's. So it may be several times too narrow, though the only one that we could set against measurement was too wide."]}, "run_times": {"this_property": ["HSE06 single point with band energies (13 atoms, 48 k-points, bands at 5 k-points, spin-polarised): 1.7 min on 16 vCPUs (AMD EPYC).", "r²SCAN+U single point with independent-particle optics, 2 runs (13 atoms, 240 k-points, spin-polarised): 43 s (1 k-point for the optics, 42 empty bands) and 7.7 min (62 empty bands) on 16 vCPUs (AMD EPYC).", "Together these used 2.7 vCPU-hours."]}}